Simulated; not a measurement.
{"step": "CH3N(CH3)CH2CH2NCH3* → CH3N(CH3)CH2CH2NCH2* + H*", "face": "NiSi(111)", "about": "Part of a network of reactions for the thermal atomic layer deposition of NiSi on itself. The slab was cut from the crystal at rev-vdW-DF2's lattice (a = 5.156, b = 3.364, c = 5.600 Å), and is 8.2 Å thick, with its lowest 57% of atoms held and Ni and Si outermost. In rev-vdW-DF2 it had the lowest surface energy, by only 1 to 3%, of 39 endings of 9 low-index faces that aren't polar, each in its smallest cell, at chemical potentials midway between those of the film's equilibria with its two neighbouring solids. In rev-vdW-DF2's tests of this slab with Cl, CO and an adatom, a finer k-mesh than the energies' moved an energy of adsorption by up to 0.01 eV (0.8%), a wider cell (where the site was the same) by 0.009 eV (0.7%), and more held layers by 0.03 eV (2.3%), where the percentages are of those energies' mean size.", "method": "Plane-wave PAW DFT in our DFT code. rev-vdW-DF2 made the structures and vibrations, from starts that learned potentials proposed, and r²SCAN+rVV10, optB88-vdW and RPBE are single points on those structures. optB88-vdW is close kin to rev-vdW-DF2, so their agreement shows little, and RPBE has no dispersion, so it binds large fragments too weakly. A star marks what is adsorbed. Each fragment is alone in its cell on a clean face, where a film that grows is crowded and rough. Energies are electronic, with no zero-point energy unless they say so. The slab is Ni42Si48, with its lowest 51 atoms held, in a cell of 1.16 nm² by 25 Å, with a dipole correction. Its k-mesh is 2×2 shifted for structures and 3×3 shifted for energies, which are extrapolated from a Gaussian smearing of 0.2 eV. Each energy had a search for lower electronic states. rev-vdW-DF2's also tested for a magnet, and the other methods have spin only where it found one. Wavenumbers are with the slab held still, so by the reduced mass the stretch of a bond to one of its atoms is too low, by up to about half where that atom is much the lighter. Reactants and products are each at their lowest found, and apart, from runs that aren't among those timed here. Atoms count as bonded within 1.22 times the sum of their covalent radii plus 0.1 Å, and hollows of different stacking aren't told apart.", "search": "The learned potential PET-MAD began 18 scans and 40 guesses with the bonds half made, and refined the lowest, which it also tried at 24 other places. Another learned potential climbed from 32 copies of the lowest tops. DFT tried 1 of the lowest paths, and a lower one may exist. Moves between sites and conformers are taken to be faster than the step. One calculator jumped between all these structures, which is the likely cause of any warning on its trajectory's energy.", "known_errors": ["Against 15 barriers of small molecules on Ru, Rh, Ir and NiAl, derived from measurements (three are those of functionals that match molecular beams, one of them RPBE), the mean absolute error was 0.41 eV (46% of the mean size) in rev-vdW-DF2, 0.50 (55%) in r²SCAN+rVV10, 0.35 (39%) in optB88-vdW and 0.16 (18%) in RPBE. On average rev-vdW-DF2 put the 7 from the gas 0.56 eV (77%) too low, the 5 splittings on the surface 0.29 eV (31%) too low and the 3 recombinations 0.28 eV (22%) too high. In rev-vdW-DF2, 29 differences between them of over 0.2 eV (0.87 on average) were 58% off, and 86% had the right sign. So rev-vdW-DF2 missed our pass mark (0.2 eV and 25%, with differences under 50% off and 85% right in sign). RPBE met it. Trends between faces are barely tested. No measured case had a halogen, a precursor or a large ligand, or was on Mo or a silicide.", "A random 162 steps were searched again on PET-MAD alone, about three times as hard and from another seed. In rev-vdW-DF2 its top was over 0.1 eV lower (about 14% of a typical barrier) in 24, and that much higher in 11. Only 10 of the lower ones were converged saddles that lead to the products, and those were at most 0.5 eV lower.", "As a test of the program alone, VASP made r²SCAN+rVV10 single points on the same structures for 1099 steps of smaller fragments without spin. Its barriers differed from our DFT code's by a mean 0.004 eV (0.6% of their mean size), and by at most 0.03."], "outcome": "The top is a saddle that was converged on DFT's forces, with a negative curvature along its mode. DFT relaxations from its two sides gave the structures before and after it. Those could stop at 0.05 eV/Å, so either may be a shelf and no true minimum.", "top_above_the_reactants_eV": {"rev-vdW-DF2": 0.83, "r²SCAN+rVV10": 0.77, "optB88-vdW": 0.89, "RPBE": 0.94, "range": "0.17 eV, 20% of their mean size (0.12 eV without RPBE)"}, "reaction_energy_eV": {"rev-vdW-DF2": -0.25, "r²SCAN+rVV10": -0.48, "optB88-vdW": -0.2, "RPBE": -0.05, "range": "0.43 eV, 176% of their mean size (0.28 eV without RPBE)", "signs": "agree"}, "rates": {"about": "By transition-state theory, at kT/h over the highest in free energy of the top and the two sides, with no tunnelling, diffusion or count of equivalent paths. Where two fragments meet, a constant is per site, and is to be multiplied by both coverages. The adsorbate's atoms vibrate harmonically on a rigid slab, with imaginary modes and those under 50 cm⁻¹ raised to that, which understates the entropy of what is loosely bound.", "°C": [200, 300, 400], "forward": {"rev-vdW-DF2_zero_point_change_to_the_top_eV": -0.15, "rev-vdW-DF2_prefactor_over_the_top_at_300_°C_per_s": "1.6e+12", "log10_rate_constant_per_s": {"rev-vdW-DF2": [4.9, 6.2, 7.1], "r²SCAN+rVV10": [5.5, 6.7, 7.6], "optB88-vdW": [4.2, 5.7, 6.7], "RPBE": [3.7, 5.2, 6.3], "range": [1.8, 1.5, 1.3], "range_without_RPBE": [1.3, 1.0, 0.9]}}, "backward": {"rev-vdW-DF2_zero_point_change_to_the_top_eV": -0.03, "rev-vdW-DF2_prefactor_over_the_top_at_300_°C_per_s": "1.1e+13", "log10_rate_constant_per_s": {"rev-vdW-DF2": [1.8, 3.8, 5.2], "r²SCAN+rVV10": [0.0, 2.4, 4.0], "optB88-vdW": [1.7, 3.7, 5.1], "RPBE": [2.8, 4.7, 5.9], "range": [2.8, 2.3, 1.9], "range_without_RPBE": [1.8, 1.4, 1.2]}}}, "in_rev-vdW-DF2": {"apart": {"CH3N(CH3)CH2CH2NCH3*": "N to 1 Si (×2)", "CH3N(CH3)CH2CH2NCH2*": "C to 1 Si; N to 1 Si (×2)", "H*": "H to 1 Si"}, "along_the_path": {"before": {"eV_against_the_top_on_the_structures_mesh": -0.75, "parting_C1–H2_Å": 1.1, "bonded": "N to 1 Si (×2)"}, "top": {"eV_against_the_top_on_the_structures_mesh": 0.0, "parting_C1–H2_Å": 1.74, "bonded": "H to 1 Si; N to 1 Si (×2)"}, "after": {"eV_against_the_top_on_the_structures_mesh": -0.14, "parting_C1–H2_Å": 2.62, "bonded": "H to 1 Si; N to 1 Si (×2)"}}, "at_the_top": {"bonds_to_the_slab_Å": {"H2–Si(s)": [1.62], "N5–Si(s)": [1.86], "N12–Si(s)": [2.1]}, "own_bonds_Å": {"C1–N5": 1.33, "N5–C6": 1.47, "C6–C9": 1.54, "C9–N12": 1.51, "N12–C13": 1.49, "N12–C17": 1.49}, "bader_charge_e": -0.87, "bader_charges_e": {"C1": 0.5, "N5": -1.38, "C6": 0.32, "C9": 0.27, "N12": -1.08, "C13": 0.27, "C17": 0.26}, "work_function_eV": {"clean": 4.92, "with_it": 3.13}, "largest_move_of_a_slab_atom_Å": 0.28, "wavenumbers_cm-1": "591i 73 97 120 170 177 224 234 271 288 308 319 351 387 440 464 501 529 636 762 835 841 908 953 995 999 1024 1027 1077 1134 1146 1176 1208 1243 1290 1314 1321 1363 1384 1393 1406 1413 1414 1428 1430 1441 1456 1479 2875 2913 2921 2927 2964 2974 2987 3003 3014 3031 3039 3095", "structure_Å": "C1 0.00 0.00 2.12; H2 0.57 -1.53 1.52; H3 0.07 -0.23 3.19; H4 -0.93 -0.25 1.60; N5 0.77 0.97 1.62; C6 1.74 1.64 2.49; H7 2.75 1.52 2.06; H8 1.74 1.15 3.48; C9 1.39 3.13 2.66; H10 1.30 3.37 3.73; H11 0.41 3.33 2.19; N12 2.36 4.14 2.09; C13 3.69 3.99 2.74; H14 4.35 4.80 2.38; H15 4.14 3.03 2.47; H16 3.57 4.06 3.84; C17 1.82 5.48 2.45; H18 0.84 5.62 1.96; H19 2.51 6.25 2.09; H20 1.71 5.55 3.54; Si(s) 0.96 -2.09 0.05; Si(s) 1.09 1.09 -0.21; Si(s) 2.67 4.07 0.01"}}, "run_times": ["a search for a fragment's poses with the learned potential PET-MAD (110 atoms): 1,331 s on 16 vCPUs (AMD EPYC).", "a search for a step's saddles with the learned potential PET-MAD (110 atoms): 1,734 s on 16 vCPUs (AMD EPYC).", "rev-vdW-DF2 search for a saddle and its ends in our DFT code, with the learned potential PET-MAD choosing the steps (110 atoms): 373 s on 16 vCPUs (AMD EPYC).", "rev-vdW-DF2 relaxation of a slab in our DFT code (90 atoms): 40 s on 16 vCPUs (AMD EPYC).", "rev-vdW-DF2 single point on a slab in our DFT code, with a search for lower electronic states, 3 runs (90 to 110 atoms): 27 to 345 s each on 16 vCPUs (AMD EPYC).", "r²SCAN+rVV10 single point on a slab in our DFT code, with a search for lower electronic states, 2 runs (90 to 110 atoms): 126 to 202 s each on 16 vCPUs (AMD EPYC).", "optB88-vdW single point on a slab in our DFT code, with a search for lower electronic states, 2 runs (90 to 110 atoms): 44 to 88 s each on 16 vCPUs (AMD EPYC).", "RPBE single point on a slab in our DFT code, with a search for lower electronic states, 2 runs (90 to 110 atoms): 29 to 77 s each on 16 vCPUs (AMD EPYC).", "searches for saddles and their ends with a learned potential, and not DFT (110 atoms): 26 s on one shared H100.", "rev-vdW-DF2 force constants of an adsorbate by finite differences in our DFT code, 4 runs (110 atoms): 415 to 695 s each on 16 vCPUs (AMD EPYC)."]}